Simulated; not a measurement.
{"formula": "Ti3V5O16", "space_group": "Cm", "property": "dielectric response", "method": {"name": "r²SCAN+U (U = 1.4 eV on Ti and 1 eV on V) finite displacements for the vibrations and the Born charges, by forces and Berry phases, and HSE06 perturbation theory for the electronic permittivity, at 0 K, in its magnetic order", "program": "dft", "known_error": "In our tests of this method on magnetic insulators in which HSE06 gave a value, most of them with a U, the electronic permittivity was typically 5% from the measured one (12 crystals, whose mean errors reached 10%), and the static one typically 7% (15, many measured at room temperature, whose mean errors reached 21%)."}, "notes": ["Perturbation theory here doesn't take r²SCAN with spin, so the electronic permittivity is HSE06's, on the same structure.", "The indices and the reflectance, at normal incidence, hold well below the gap and above the vibrations, and the polarisability is by Clausius and Mossotti's relation. A single permittivity is a mean over directions, and the single index and the reflectance follow from the mean electronic permittivity. The principal indices are listed lowest first, and the birefringence is their spread.", "Tensors have x along a and y in the plane of a and b, and a Born tensor is that of the atom at its site's listed position, with a row for each direction of the field. An element's sites are numbered in the structure's order.", "The listed frequencies are harmonic, at Γ and transverse, with each degenerate set given once, and a negative one is imaginary. Stability away from Γ wasn't calculated.", "The remaining notes are on the crystal's structure and ground state.", "r²SCAN+U can choose the wrong magnetic order, or give one to a crystal that really has none.", "A U can give moments to a compound with one d electron that really has none, as it does the metal SrVO₃, and VO₂, whose ions really pair."], "caution": "Some of these results are doubtful; see the notes after them.", "values": {"static_permittivity": null, "electronic_permittivity": 5.78, "ionic_permittivity": null, "refractive_index": 2.4, "principal_refractive_indices": [2.284, 2.446, 2.476], "birefringence": 0.192, "reflectance_below_the_gap": 0.17, "electronic_polarisability_Å3_per_formula_unit": 38.5, "static_permittivity_tensor": null, "electronic_permittivity_tensor": [[5.98, 0, -0.07], [0, 6.13, 0], [-0.07, 0, 5.22]], "born_charges_e": [{"site": "Ti1", "mean": 5.41, "tensor": [[8.09, 0, 0.77], [0, 5.25, 0], [1.3, 0, 2.88]]}, {"site": "Ti2", "mean": 5.48, "tensor": [[5.9, -1.7, 0.58], [-0.67, 6.93, -0.5], [0.59, -1.73, 3.61]]}, {"site": "V1", "mean": 5.04, "tensor": [[5.98, 0, -0.83], [0, 5.59, 0], [-1.4, 0, 3.55]]}, {"site": "V2", "mean": 5.92, "tensor": [[5.17, 0, 0.33], [0, 4.2, 0], [1.16, 0, 8.38]]}, {"site": "V3", "mean": 6.07, "tensor": [[3.87, 0, -0.06], [0, 6.59, 0], [0.32, 0, 7.75]]}, {"site": "V4", "mean": 5.17, "tensor": [[5.74, 1.23, -0.94], [1.4, 5.86, -0.77], [-1.07, -1.78, 3.92]]}, {"site": "O1", "mean": -2.86, "tensor": [[-3.96, 0, -0.02], [0, -3.37, 0], [0.16, 0, -1.25]]}, {"site": "O2", "mean": -2.72, "tensor": [[-3.59, 0, 0.29], [0, -3.32, 0], [0.07, 0, -1.25]]}, {"site": "O3", "mean": -2.97, "tensor": [[-3.23, 0, -1.84], [0, -2.64, 0], [-2.55, 0, -3.04]]}, {"site": "O4", "mean": -2.43, "tensor": [[-2.72, 0, -0.11], [0, -3.22, 0], [0, 0, -1.36]]}, {"site": "O5", "mean": -2.65, "tensor": [[-1.81, 0, -0.87], [0, -2.8, 0], [-0.63, 0, -3.34]]}, {"site": "O6", "mean": -2.09, "tensor": [[-1.44, 0, 0.55], [0, -1.89, 0], [0.72, 0, -2.96]]}, {"site": "O7", "mean": -2.46, "tensor": [[-3.33, 0, 0.13], [0, -2.84, 0], [-0.11, 0, -1.2]]}, {"site": "O8", "mean": -3.06, "tensor": [[-2.72, 0, 1.3], [0, -4.06, 0], [1.8, 0, -2.38]]}, {"site": "O9", "mean": -3.01, "tensor": [[-3.77, -0.24, 1.14], [-0.44, -3.04, -1.22], [0.99, -1.11, -2.22]]}, {"site": "O10", "mean": -3.54, "tensor": [[-3.07, 0.26, -0.63], [-0.08, -5.05, -2.67], [-0.97, -1.92, -2.51]]}, {"site": "O11", "mean": -2.5, "tensor": [[-2.65, -0.64, -0.12], [-0.55, -1.88, 0.19], [-0.12, 0.53, -2.96]]}, {"site": "O12", "mean": -2.2, "tensor": [[-2.29, -0.85, 0.16], [-0.07, -1.57, -1.04], [0.16, -0.11, -2.74]]}], "infrared_active_frequencies_cm-1": [-307, -80, 55, 66, 78, 87, 107, 125, 139, 167, 172, 194, 203, 205, 227, 238, 245, 266, 275, 281, 283, 300, 318, 319, 320, 324, 343, 350, 353, 354, 354, 369, 371, 382, 384, 405, 410, 421, 427, 453, 454, 468, 470, 478, 483, 488, 491, 496, 498, 504, 509, 517, 532, 542, 547, 556, 577, 584, 610, 631, 638, 646, 648, 655, 656, 661, 679, 707, 724], "permittivity_that_each_adds": null, "other_optical_frequencies_cm-1": [], "highest_polar_longitudinal_frequency_cm-1": 787}, "structure": {"cell": {"a": 10.065, "b": 5.903, "c": 8.844, "beta": 90.06}, "sites": [["Ti", "2a", 0, 0, 0], ["Ti", "4b", 0.0727, 0.2489, 0.4904], ["V", "2a", 0.3281, 0, 0.4883], ["V", "2a", 0.4974, 0, 0.2101], ["V", "2a", 0.8193, 0, 0.7108], ["V", "4b", 0.2522, 0.2495, 0.9837], ["O", "2a", 0.1586, 0, 0.3869], ["O", "2a", 0.1657, 0, 0.8862], ["O", "2a", 0.3439, 0, 0.095], ["O", "2a", 0.4938, 0, 0.603], ["O", "2a", 0.6345, 0, 0.3569], ["O", "2a", 0.6857, 0, 0.8599], ["O", "2a", 0.8321, 0, 0.1004], ["O", "2a", 0.989, 0, 0.5984], ["O", "4b", 0.0855, 0.2564, 0.0951], ["O", "4b", 0.2491, 0.2583, 0.5955], ["O", "4b", 0.398, 0.2876, 0.8613], ["O", "4b", 0.4197, 0.2086, 0.3596]], "relaxed_in": "r²SCAN+U (U = 1.4 eV on Ti and 1 eV on V)", "starting_structure": "a calculated one from the Alexandria database"}, "ground_state": {"method": "r²SCAN+U", "program": "dft", "energy_above_hull_meV_per_atom": 124, "magnetic_order": "ferromagnetic"}, "notes_on_the_results": {"notes": ["The static permittivity is too unsure to count as a result. A vibration at Γ is imaginary, at 307i cm⁻¹, so in r²SCAN+U the crystal would distort, unless zero-point motion or heat holds it. The ions' response holds only at a minimum. Moving the atoms along the vibration at 307i cm⁻¹ would lower the space group to P1. From the electrons and the real vibrations alone, the static permittivity would be 50.8 along b, and from 42.1 to 71.0 in the plane of a and c, with a mean of 54.7. That leaves out a polar vibration that came out imaginary or at zero, so a real crystal's value may be far higher for a field along that vibration's dipole.", "The lowest optical vibration's kinetic energy is 72% O, 16% V and 12% Ti, and the highest one's 88% O.", "By site, the lowest vibration's kinetic energy is 38% O10, 29% O12, 12% Ti2 and 11% V3.", "Where the gap without exact exchange is narrow or closed, as it is here, HSE06's electronic permittivity can be far off.", "For comparison, the crystal was relaxed again and calculated wholly in PBEsol, with a U of 2.4 eV on V. Its volume there is 0.9% smaller. Its gap on the k-mesh is then 0.65 eV. That gives a mean electronic permittivity of 8.22 and no firm static one, with the lowest vibration at 275i cm⁻¹. That relaxation, and any run in PBEsol with phonons or Berry phases, count in this record's times, but not in its values.", "The remaining notes are on the crystal's structure and ground state.", "Started from a learned potential's guess instead, DFT relaxes the crystal into another form, with space group P1 and 11.05 Å³ per atom, which is 6 meV per atom lower, and which the energy above the hull doesn't count."]}, "run_times": {"this_property": ["r²SCAN+U finite-difference Γ-point phonons with their ground state (24 atoms, 180 k-points, spin-polarised): 97 min on 16 vCPUs (Intel Xeon).", "r²SCAN+U single point with Berry-phase polarisation, 85 runs (24 atoms, 245 k-points, spin-polarised): 26 s to 3.7 min each on 16 vCPUs, summing to 2.9 h.", "HSE06 single point (24 atoms, 36 k-points, spin-polarised): 13 min on 16 vCPUs (Intel Xeon).", "HSE06 DFPT permittivity and Born charges with their ground state (24 atoms, 36 k-points, further k-points of its own for the field's response, spin-polarised): 8.6 min on 32 vCPUs (Intel Xeon).", "PBEsol+U single point, 4 runs (24 atoms, spin-polarised): from 15 s (24 k-points, light settings) to 96 s (180 k-points) on 4 vCPUs, summing to 3.0 min.", "PBEsol+U single point, 2 runs (24 atoms, spin-polarised): 3 s (24 k-points, light settings) and 4 s (192 k-points) on one H100 GPU.", "PBEsol+U search for the lowest filling of the orbitals, 2 runs (24 atoms, 16 k-points, spin-polarised, light settings): 28 s to 4.0 min each on 4 vCPUs (Intel Xeon Platinum 8259CL).", "PBEsol+U relaxation (24 atoms, 75 k-points, spin-polarised, 16 steps): 10 s on one H100 GPU.", "PBEsol+U single point with band energies, 2 runs (24 atoms, 180 k-points, spin-polarised): 41 s (bands at 37 k-points) and 44 s (bands at 144 k-points) on 16 vCPUs (AMD EPYC).", "PBEsol+U single point with band energies (24 atoms, 180 k-points, bands at 10 k-points, spin-polarised): 60 s on 4 vCPUs (AMD EPYC 9R45).", "PBEsol+U DFPT Γ-point phonons, permittivity and Born charges with their ground state (24 atoms, 180 k-points, further k-points of its own for the field's response, spin-polarised): 34 min on 16 vCPUs (Intel Xeon).", "Together these used 90 vCPU-hours and 17 s of an H100."]}}